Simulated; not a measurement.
{"formula": "Cu2MnAlSe4", "space_group": "I-4", "property": "electric field gradients and quadrupole couplings", "method": {"name": "r²SCAN", "program": "dft", "known_error": "In our tests on 74 crystals, none a known magnet or with a U, 83 quadrupole couplings lay typically 10% from the measured ones, but small ones can be far off, and in four salts with nearly degenerate d orbitals Fe's Mössbauer splittings were mostly 1.6 to 3 times too large."}, "notes": ["The gradients are for atoms at rest. Vzz is the tensor's principal value of largest size. A coupling is the size of eQVzz/h, for the isotope's tabulated quadrupole moment Q (Stone, IAEA, INDC(NDS)-0833, 2021). A site's number counts its element's sites in the structure's order.", "The gradients are those of the magnetic state, whose order, uneven filling of the orbitals or slight distortion can give a site a gradient or an asymmetry that the structure's symmetry forbids. Where it makes a site's atoms differ, the largest is given. An NQR line leaves out the hyperfine field of that order, which would split it.", "The remaining notes are on the crystal's structure and ground state.", "Without a U, r²SCAN can turn an insulating sulfide or selenide with moments into a metal, as r²SCAN did GaV₄S₈ in our tests, though most such metals had no gap in HSE06 either.", "r²SCAN can give a metal moments that are too large, or that the real one lacks, and can choose the wrong order."], "caution": "Some of these results are doubtful; see the notes after them.", "structure": {"cell": {"a": 5.587, "c": 11.284}, "sites": [["Cu", "2a", 0, 0, 0], ["Cu", "2c", 0, 0.5, 0.25], ["Mn", "2b", 0, 0, 0.5], ["Al", "2d", 0, 0.5, 0.75], ["Se", "8g", 0.2437, 0.2426, 0.1282]], "relaxed_in": "r²SCAN", "starting_structure": "a calculated one, made by putting other elements into a structure from the Materials Project or the Crystallography Open Database and relaxing it with the learned potential PET-OMat"}, "values": {"sites": {"Cu1": {"Vzz_1e21_V_per_m2": 0.25, "asymmetry": 0.0, "Vzz_axis": "along c", "isotope": "63Cu", "quadrupole_coupling_size_MHz": 1.31, "highest_NQR_line_MHz": 0.653}, "Cu2": {"Vzz_1e21_V_per_m2": -0.78, "asymmetry": 0.0, "Vzz_axis": "along c", "isotope": "63Cu", "quadrupole_coupling_size_MHz": 4.16, "highest_NQR_line_MHz": 2.08}, "Mn": {"Vzz_1e21_V_per_m2": -0.76, "asymmetry": 0.0, "isotope": "55Mn", "quadrupole_coupling_size_MHz": 6.07, "highest_NQR_line_MHz": 1.82}, "Al": {"Vzz_1e21_V_per_m2": 0.02}, "Se": {"Vzz_1e21_V_per_m2": 6.58, "asymmetry": 0.29}}}, "ground_state": {"method": "r²SCAN", "program": "dft", "energy_above_hull_meV_per_atom": 8, "magnetic_order": "ferromagnetic"}, "notes_on_the_results": {"notes": ["At Cu1, a coarser mesh of k-points changes the gradient by 9%.", "By Löwdin's projections, Cu1's d orbitals hold 9.73 electrons, and dxy + dx²−y² − (dxz + dyz)/2 − dz² is +0.03, with z along the axis of Vzz; Cu2's d orbitals hold 9.74 electrons, and dxy + dx²−y² − (dxz + dyz)/2 − dz² is −0.04, with z along the axis of Vzz. These counts move charge from anions to cations, so they compare only between sites with like neighbours, and to about 0.03 electron. A positive imbalance makes Vzz more positive, but uneven p orbitals, which aren't counted, often outweigh it.", "At Mn, Al and Se, a coarser mesh of k-points may change the gradient by up to a quarter, or by 0.04 × 10²¹ V/m² where it is small.", "At Al the asymmetry comes out as 0.00, and 27Al's coupling and highest NQR line as 0.082 and 0.024 MHz. Only Vzz is given as a value, and it shows only that the gradient is near zero, since in a metal so small a one may be mostly the k-mesh's noise.", "The remaining notes are on the crystal's structure and ground state.", "The Mn ions lie on a symmetry axis and, by a rough count from the net moment, may have their d level partly filled. Uniform strains that split it led to no clearly lower state, but no run started from a Jahn–Teller distortion that alternates from ion to ion. So r²SCAN could have missed a gap that needs such a distortion, or an order of the orbitals or charges."]}, "run_times": {"this_property": ["r²SCAN single point with electric field gradients, 2 runs (8 atoms, spin-polarised): 54 s (1,024 k-points) and 2.2 min (2,304 k-points) on 16 vCPUs (AMD EPYC).", "r²SCAN single point (8 atoms, 600 k-points, spin-polarised): 45 s on 16 vCPUs (AMD EPYC).", "Together these used 61 vCPU-minutes."]}}